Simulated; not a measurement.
{"formula": "CaWO4", "space_group": "I4_1/a", "property": "cell", "units": {"volume": "Å³ per atom", "a": "Å", "c": "Å"}, "notes": ["The measured volume is a single paper's, mostly at room temperature, and other papers' can differ from it by 1 or 2%.", "A calculated cell leaves out zero-point and thermal expansion, unless its method names them.", "The starting structure is a measured one from the Crystallography Open Database, with 12 atoms in the primitive cell.", "The ground states with a U are in PBE+U (U = 6.2 eV on W).", "A method without structure_from relaxed the crystal itself. Its time sums all of its runs on this crystal, with any search of magnetic orders. A method with structure_from starts from that ground state, whose runs its time leaves out, and so does one with relaxed_again_from, which then relaxes the crystal by its own method. Runs on elements and free atoms, which many crystals share, are mostly left out too. Machines differ, so like runs' times can differ severalfold. K-points are counted before symmetry."], "calculated": {"learned potentials": [{"method": "PET-MAD (a learned potential that was trained on r²SCAN), at its own relaxed structure and not DFT's", "program": "UPET 0.3.1; MACE 0.3.16; ASE 3.30", "calculation": "a look by learned potentials", "values": {"volume": 13.02}, "vCPU_hours": 1.1, "longest_run": "The learned potentials MACE-MPA-0, PET-MAD, PET-OMat and PET-OMATPES, relaxation in each (56 atoms): 1.7 min on 4 vCPUs (AMD EPYC)", "time_is_shared_with": ["PET-OMATPES"]}, {"method": "PET-OMATPES (a learned potential that was trained on r²SCAN), at its own relaxed structure and not DFT's", "program": "UPET 0.3.1; MACE 0.3.16; ASE 3.30", "calculation": "a look by learned potentials", "values": {"volume": 13.07}, "vCPU_hours": 1.1, "longest_run": "The learned potentials MACE-MPA-0, PET-MAD, PET-OMat and PET-OMATPES, relaxation in each (56 atoms): 1.7 min on 4 vCPUs (AMD EPYC)", "time_is_shared_with": ["PET-MAD"]}], "the local density approximation": [{"method": "LDA", "program": "our DFT code", "values": {"volume": 12.18, "a": 5.152, "c": 11.016}, "vCPU_hours": 0.054, "longest_run": "Our DFT code, LDA relaxation (12 atoms, 75 k-points, 6 steps): 15 s on 4 vCPUs (Intel Xeon)"}], "GGAs": [{"method": "AM05", "program": "VASP 6.6.1", "values": {"volume": 13.0, "a": 5.246, "c": 11.333}}, {"method": "BLYP", "program": "our DFT code", "values": {"volume": 13.99, "a": 5.361, "c": 11.68}, "vCPU_hours": 0.063, "longest_run": "Our DFT code, BLYP relaxation (12 atoms, 75 k-points, 9 steps): 25 s on 4 vCPUs (Intel Xeon)"}, {"method": "PBE", "program": "VASP 6.6.1", "values": {"volume": 13.49, "a": 5.303, "c": 11.515}}, {"method": "PBE", "program": "our DFT code", "values": {"volume": 13.51, "a": 5.305, "c": 11.523}, "vCPU_hours": 0.1, "longest_run": "Our DFT code, PBE relaxation (12 atoms, 75 k-points, 7 steps): 34 s on 4 vCPUs (Intel Xeon)"}, {"method": "PBEsol", "program": "our DFT code", "values": {"volume": 12.79, "a": 5.223, "c": 11.254}, "vCPU_hours": 0.062, "longest_run": "Our DFT code, PBEsol single point with band energies (12 atoms, 75 k-points, bands at 80 k-points): 19 s on 4 vCPUs (Intel Xeon)"}, {"method": "PBEsol", "program": "VASP 6.6.1", "values": {"volume": 12.78, "a": 5.223, "c": 11.247}}, {"method": "revPBE", "program": "our DFT code", "values": {"volume": 14.06, "a": 5.367, "c": 11.717}, "vCPU_hours": 0.088, "longest_run": "Our DFT code, revPBE relaxation (12 atoms, 75 k-points, 9 steps): 50 s on 4 vCPUs (Intel Xeon)"}, {"method": "RPBE", "program": "our DFT code", "values": {"volume": 14.24, "a": 5.387, "c": 11.783}, "vCPU_hours": 0.098, "longest_run": "Our DFT code, RPBE relaxation (12 atoms, 75 k-points, 8 steps): 43 s on 4 vCPUs (Intel Xeon)"}, {"method": "PBEsol, at 300 K with vibrations, on the crystal relaxed again in that", "program": "Our DFT code; the learned potential PET-OMAD; the learned potential PET-MAD; the learned potential PET-OMat", "relaxed_again_from": "r²SCAN", "calculation": "quasi-harmonic phonons", "notes": ["Learned potentials only chose its wavevectors and screened its stability."], "values": {"volume": 12.98}, "details": {"volume": "and 12.79 without them"}, "vCPU_hours": 3.6, "longest_run": "Our DFT code, PBEsol single point (24 atoms, 40 k-points): 38 s on 4 vCPUs (Intel Xeon)"}], "GGAs with dispersion forces": [{"method": "BEEF-vdW", "program": "VASP 6.6.1", "values": {"volume": 13.77, "a": 5.331, "c": 11.627}}, {"method": "optB86b-vdW", "program": "VASP 6.6.1", "values": {"volume": 12.99, "a": 5.241, "c": 11.344}}, {"method": "optB88-vdW", "program": "VASP 6.6.1", "values": {"volume": 13.09, "a": 5.255, "c": 11.378}}, {"method": "PBE+D3", "program": "our DFT code", "values": {"volume": 13.1, "a": 5.255, "c": 11.384}, "vCPU_hours": 0.1, "longest_run": "Our DFT code, PBE+D3 relaxation (12 atoms, 75 k-points, 7 steps): 36 s on 4 vCPUs (Intel Xeon)"}, {"method": "rev-vdW-DF2", "program": "VASP 6.6.1", "values": {"volume": 13.03, "a": 5.247, "c": 11.361}}, {"method": "revPBE+D3", "program": "our DFT code", "values": {"volume": 13.21, "a": 5.264, "c": 11.445}, "vCPU_hours": 0.038, "longest_run": "Our DFT code, revPBE+D3 relaxation (12 atoms, 75 k-points, 5 steps): 11 s on 4 vCPUs (Intel Xeon)"}, {"method": "rVV10", "program": "VASP 6.6.1", "values": {"volume": 13.25, "a": 5.278, "c": 11.414}}, {"method": "vdW-DF-cx", "program": "VASP 6.6.1", "values": {"volume": 12.87, "a": 5.231, "c": 11.291}}, {"method": "vdW-DF2", "program": "VASP 6.6.1", "values": {"volume": 13.93, "a": 5.353, "c": 11.669}}, {"method": "vdW-DF3-opt2", "program": "VASP 6.6.1", "values": {"volume": 12.93, "a": 5.237, "c": 11.314}}], "meta-GGAs": [{"method": "LAK", "program": "VASP 6.6.1", "values": {"volume": 13.2, "a": 5.264, "c": 11.429}}, {"method": "MS2", "program": "VASP 6.6.1", "values": {"volume": 12.99, "a": 5.244, "c": 11.337}}, {"method": "revTPSS", "program": "VASP 6.6.1", "values": {"volume": 13.06, "a": 5.257, "c": 11.341}}, {"method": "r²SCAN", "program": "our DFT code", "values": {"volume": 12.98, "a": 5.241, "c": 11.345}, "vCPU_hours": 0.042, "longest_run": "Our DFT code, r²SCAN single point (12 atoms, 75 k-points, spin-polarised): 11 s on 4 vCPUs (AMD EPYC 9R45)"}, {"method": "r²SCAN", "program": "VASP 6.6.1", "values": {"volume": 12.98, "a": 5.24, "c": 11.345}}, {"method": "r²SCAN", "program": "ABINIT 10.8.3", "values": {"volume": 13.0, "a": 5.243, "c": 11.352}}, {"method": "r²SCAN+D3", "program": "our DFT code", "values": {"volume": 12.81, "a": 5.221, "c": 11.277}, "vCPU_hours": 0.086, "longest_run": "Our DFT code, r²SCAN+D3 relaxation (12 atoms, 75 k-points, 5 steps): 40 s on 4 vCPUs (Intel Xeon)"}, {"method": "r²SCAN+D4", "program": "our DFT code", "values": {"volume": 12.98, "a": 5.242, "c": 11.334}, "vCPU_hours": 0.13, "longest_run": "Our DFT code, r²SCAN+D4 relaxation (12 atoms, 75 k-points, 15 steps): 55 s on 4 vCPUs (Intel Xeon)"}, {"method": "r²SCAN+rVV10", "program": "our DFT code", "values": {"volume": 12.77, "a": 5.217, "c": 11.263}, "vCPU_hours": 0.21, "longest_run": "Our DFT code, r²SCAN+rVV10 relaxation (12 atoms, 75 k-points, 5 steps): 87 s on 4 vCPUs (Intel Xeon)"}, {"method": "SCAN", "program": "VASP 6.6.1", "values": {"volume": 12.87, "a": 5.229, "c": 11.301}}, {"method": "r²SCAN, at 300 K with vibrations", "program": "Our DFT code; the learned potential PET-OMAD; the learned potential PET-MAD; the learned potential PET-OMat", "structure_from": "r²SCAN", "calculation": "quasi-harmonic phonons", "notes": ["Learned potentials only chose its wavevectors and screened its stability."], "values": {"volume": 13.17}, "details": {"volume": "and 12.98 without them"}, "vCPU_hours": 7.6, "longest_run": "Our DFT code, r²SCAN single point (24 atoms, 36 k-points): 93 s on 4 vCPUs (Intel Xeon)"}], "functionals with a Hubbard U": [{"method": "PBE+U", "program": "our DFT code", "values": {"volume": 13.51, "a": 5.309, "c": 11.503}, "vCPU_hours": 0.082, "longest_run": "Our DFT code, PBE+U single point with band energies (12 atoms, 245 k-points, bands at 80 k-points): 31 s on 4 vCPUs (Intel Xeon)"}], "hybrid functionals": [{"method": "B3LYP", "program": "our DFT code", "values": {"volume": 13.55, "a": 5.308, "c": 11.543}, "vCPU_hours": 0.42, "longest_run": "Our DFT code, B3LYP single point with band energies (12 atoms, 32 k-points, bands at 1 k-point): 44 s on 16 vCPUs (Intel Xeon)"}, {"method": "HSE06", "program": "our DFT code", "values": {"volume": 13.16, "a": 5.261, "c": 11.41}, "vCPU_hours": 0.74, "H100_GPU_hours": 0.0011, "longest_run": "Our DFT code, HSE06 relaxation (12 atoms, 3×3×3 k-mesh, 5 steps): 2.2 min on 16 vCPUs (Intel Xeon)"}, {"method": "HSE06", "program": "VASP 6.6.1", "values": {"volume": 13.14, "a": 5.259, "c": 11.406}}, {"method": "HSE06+D3", "program": "our DFT code", "values": {"volume": 12.66, "a": 5.201, "c": 11.228}, "vCPU_hours": 0.8, "longest_run": "Our DFT code, HSE06+D3 relaxation (12 atoms, 3×3×3 k-mesh, 4 steps): 1.9 min on 16 vCPUs (Intel Xeon)"}, {"method": "HSEsol", "program": "our DFT code", "values": {"volume": 12.64, "a": 5.204, "c": 11.204}, "vCPU_hours": 0.41, "longest_run": "Our DFT code, HSEsol single point with band energies (12 atoms, 32 k-points, bands at 1 k-point): 43 s on 16 vCPUs (Intel Xeon)"}, {"method": "PBE0", "program": "our DFT code", "values": {"volume": 13.13, "a": 5.259, "c": 11.399}, "vCPU_hours": 0.38, "longest_run": "Our DFT code, PBE0 relaxation (12 atoms, 3×3×3 k-mesh, 5 steps): 37 s on 16 vCPUs (Intel Xeon)"}, {"method": "r²SCAN0", "program": "our DFT code", "values": {"volume": 12.82, "a": 5.222, "c": 11.285}, "vCPU_hours": 0.43, "longest_run": "Our DFT code, r²SCAN0 relaxation (12 atoms, 3×3×3 k-mesh, 5 steps): 43 s on 16 vCPUs (Intel Xeon)"}, {"method": "r²SCANh", "program": "our DFT code", "values": {"volume": 12.92, "a": 5.233, "c": 11.321}, "vCPU_hours": 0.38, "longest_run": "Our DFT code, r²SCANh single point with band energies (12 atoms, 32 k-points, bands at 1 k-point): 41 s on 16 vCPUs (Intel Xeon)"}], "quantum Monte Carlo and coupled clusters": [{"method": "AFQMC", "program": "Our DFT code; VASP 6.6.1", "structure_from": "r²SCAN", "calculation": "AFQMC on the volume", "qualified_as": {"volume": "in a supercell of 12 atoms, carried to the infinite crystal by the RPA"}, "uncertainty_of_the_calculation": {"volume": 0.45}, "notes": ["Our DFT code calculated the energy by auxiliary-field quantum Monte Carlo (AFQMC) at 11.75, 12.98 and 14.35 Å³ per atom, in a supercell of 12 atoms at one k-point, with a basis made from PBEsol's orbitals. VASP carried it to the infinite crystal by the random-phase approximation (RPA) on Hartree–Fock orbitals. The cell's shape changes as it does under a slight pressure in r²SCAN. At each volume, r²SCAN relaxed the atoms."], "values": {"volume": 12.94}, "notes_on_the_results": {"notes": ["No volume for a crystal with W was among our tests of AFQMC, so the error may be larger."]}}]}, "without_a_value": [{"methods": ["r²SCAN-L in VASP"], "why": "Our set-up doesn't run it."}, {"methods": ["OFR2 in VASP"], "why": "Our set-up doesn't run it."}]}